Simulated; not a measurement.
{"formula": "Y3AlO6", "space_group": "R-3", "property": "elastic stiffness", "method": {"name": "r²SCAN, from the stresses under strains of about 1% with the atoms relaxed, at 0 K", "program": "dft", "known_error": "In our tests of r²SCAN on semiconductors and insulators without moments, the bulk modulus was typically 6% from the measured one (167 crystals), and the shear modulus 4%, mostly too high (57)."}, "notes": ["The constants are the independent ones, in Voigt's notation, with x along a and y in the plane of a and b.", "The first three moduli are a polycrystal's, as Hill's means of Reuss's and Voigt's bounds, and they give the sound speeds and the Debye temperature. The hydrostatic bulk modulus is a single crystal's, in the limit of zero pressure. The minimum conductivity is Cahill's estimate of what vibrations alone would carry in the same solid fully disordered, at high temperature, and isn't the crystal's.", "An elastically stable crystal can still have unstable vibrations.", "The remaining notes are on the crystal's structure and ground state.", "The gap in r²SCAN is typically 20 to 30% too narrow, by our tests."], "structure": {"cell": {"a": 9.245, "c": 10.576}, "sites": [["Y", "18f", 0.042, 0.2681, 0.2023], ["Al", "3a", 0, 0, 0], ["Al", "3b", 0, 0, 0.5], ["O", "18f", 0.0273, 0.1809, 0.8911], ["O", "18f", 0.0284, 0.1955, 0.4033]], "relaxed_in": "r²SCAN", "starting_structure": "a calculated one from the Materials Project"}, "values": {"bulk_modulus_GPa": 164, "shear_modulus_GPa": 70.5, "young_modulus_GPa": 185, "poisson_ratio": 0.31, "elastically_stable": true, "elastic_constants_GPa": {"C11": 289, "C12": 105, "C13": 122, "C33": 209, "C44": 65.2, "C14": -7.8, "C15": 15.3}, "density_g_per_cm3": 4.96, "hydrostatic_bulk_modulus_GPa": 162, "bulk_modulus_bounds_GPa": [162, 165], "shear_modulus_bounds_GPa": [67.5, 73.5], "universal_anisotropy_index": 0.47, "bulk_over_shear_modulus": 2.32, "young_moduli_along_x_y_z_GPa": [206, 206, 133], "linear_compressibilities_along_x_y_z_per_TPa": [1.66, 1.66, 2.85], "longitudinal_sound_speed_km_per_s": 7.21, "transverse_sound_speed_km_per_s": 3.77, "mean_sound_speed_km_per_s": 4.22, "debye_temperature_K": 533, "minimum_lattice_thermal_conductivity_W_per_m_K": 1.5}, "ground_state": {"method": "r²SCAN", "program": "dft", "energy_above_hull_meV_per_atom": 59, "magnetic_order": "none"}, "notes_on_the_results": {"notes": ["The remaining notes are on the crystal's structure and ground state.", "Another structure of this formula, one from the Materials Project in space group Cmc2_1, lies 43 meV per atom below the crystal."]}, "run_times": {"this_property": ["r²SCAN relaxation in a fixed cell for the elastic constants, 5 runs (20 atoms, 81 k-points): from 7 s (1 step) to 23 s (4 steps) on 16 vCPUs (AMD EPYC), summing to 86 s."]}}